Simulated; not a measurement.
{"material": "amorphous Al₆₈Ti₁₉Ba₁₃ oxide", "family": "amorphous high-κ oxides", "design": {"base": "Al", "second": "Ba", "second_percent": 13, "third": "Ti", "third_percent": 19, "fourth": null, "fourth_percent": 0, "nitrogen": 0}, "nominal_atomic_percent": {"Al": 26.88, "Ba": 5.14, "O": 60.47, "Ti": 7.51}, "method": "One cell of this glass, which learned potentials quenched from the melt and DFT then relaxed. One cell's values scatter about the glass's. Springs kept the hot anions from pairing. So fast a quench leaves more disorder than a real glass has, and the composition may really crystallise or unmix. VASP then calculated the cells in r²SCAN+rVV10 at one k-point, without spin. A learned potential proposes how the ions follow a strain or a field, and directions in which it slides are pinned. That can leave one cell's modulus a fifth too high. The moduli are Voigt's averages, an upper bound. Neighbours are counted within 1.32 times the cation's usual distance to its three nearest anions, and their means are over the cations. The mean bond length averages each kind of bond's median. The formation energy is from the elements' crystals and molecules, with no correction. The electrons' responses are plain r²SCAN's. The spectrum is of independent electrons on a finer mesh, with the empty bands raised by HSE06's shift. Tauc's line is fitted where α is 30,000 to 200,000 per cm, and no gap is given where it ends well below the cells' lowest transitions. The index is at 633 nm, from ε∞ in a finite field, with that spectrum's dispersion.", "check_against_measurements": {"summary": "Against measurements on dense films and bulk glasses of oxides and oxynitrides, this method's mean error, and its root-mean-square error in a change, were: density 1% low and 5% (45 cases); Young's modulus 18% low and 21% (29 cases); index 1% high and 3% (34 cases); dielectric constant κ 3% low and 37% (76 cases); Tauc gap 13% low and 23% (31 cases, and 1 with no value). Over amorphous materials of all sorts, they were 1% high and 2% for 50 bond lengths, and 1% high and 13% for 53 coordination numbers. No formation energy or thermal conductivity was compared.", "properties": {"density": {"bar": "met", "least_change_taken_as_resolved": "12%"}, "Young's modulus": {"bar": "missed, with an error in a change of 21% (23% among films), against a bar of 11% and 64% for predicting no change", "least_change_taken_as_resolved": "26%"}, "refractive index": {"bar": "missed, with an error in a change of 4.1% among films, against a bar of 3.5% and 19% for predicting no change", "least_change_taken_as_resolved": "7%"}, "dielectric constant κ": {"bar": "missed, with an error in a change of 37% (45% among films), against a bar of 15% and 90% for predicting no change", "least_change_taken_as_resolved": "57%"}, "Tauc gap": {"bar": "missed, with an error in a change of 23%, against a bar of 9% and 39% for predicting no change", "least_change_taken_as_resolved": "26%"}, "mean bond length": {"bar": "missed, with an error in a change of 2.7% among films, against a bar of 2% and 22% for predicting no change", "least_change_taken_as_resolved": "4%"}, "mean coordination number": {"bar": "missed, with an error in a change of 13% (15% among films), against a bar of 10% and 69% for predicting no change", "least_change_taken_as_resolved": "17%"}}}, "atoms_in_the_cell": {"Al": 26, "Ba": 5, "O": 58, "Ti": 7}, "density_g_per_cm3": 3.654, "youngs_modulus_gpa": 116.614, "mean_coordination": 5.158, "mean_bond_length_angstrom": 2.064, "formation_energy_ev_per_atom": -3.272, "bulk_modulus_gpa": 90.354, "shear_modulus_gpa": 45.379, "failures": [], "structure_from_the_learned_potential": {"cubic_cell_side_angstrom": 10.64, "positions_angstrom": {"Al": [[1.474, 6.946, 0.599], [9.203, 6.647, 9.966], [4.501, 5.038, 2.854], [1.559, 5.346, 3.523], [10.093, 9.287, 0.372], [0.888, 1.767, 0.202], [10.536, 4.258, 1.28], [0.447, 10.628, 4.593], [8.219, 3.831, 10.178], [8.715, 9.828, 3.164], [1.568, 8.909, 7.066], [3.785, 4.665, 8.707], [6.614, 6.295, 9.431], [8.346, 2.235, 7.467], [1.171, 6.493, 8.229], [4.297, 7.508, 1.46], [5.215, 4.415, 0.471], [8.527, 5.223, 6.914], [10.085, 2.175, 2.865], [4.34, 9.59, 5.918], [0.399, 0.843, 7.617], [2.127, 9.866, 1.733], [7.261, 8.605, 0.225], [10.419, 3.219, 5.541], [0.082, 6.261, 5.686], [8.521, 0.847, 0.718]], "Ba": [[7.791, 6.516, 2.925], [6.982, 2.657, 3.484], [5.348, 1.301, 10.626], [8.357, 8.845, 7.036], [3.254, 1.891, 3.625]], "O": [[5.199, 5.906, 1.371], [0.411, 6.624, 9.839], [10.19, 0.454, 0.243], [9.739, 9.571, 4.507], [5.965, 8.397, 1.566], [0.552, 3.534, 10.373], [9.28, 0.76, 7.525], [4.007, 3.71, 10.121], [3.964, 6.158, 5.811], [8.966, 6.369, 5.57], [1.006, 8.669, 0.98], [1.426, 6.822, 4.54], [8.946, 8.895, 1.695], [9.379, 3.757, 2.628], [3.834, 1.23, 8.359], [4.386, 0.649, 5.792], [0.788, 2.51, 1.839], [9.056, 3.357, 8.682], [5.103, 3.48, 1.964], [8.883, 0.886, 2.517], [8.746, 3.409, 6.112], [10.498, 5.183, 7.35], [5.376, 0.678, 2.628], [6.634, 1.836, 7.623], [7.676, 6.857, 0.282], [9.198, 8.491, 9.749], [0.968, 10.512, 6.236], [2.295, 0.62, 0.52], [8.228, 6.201, 8.48], [1.464, 10.564, 3.183], [2.564, 7.641, 8.116], [0.92, 5.666, 1.846], [0.419, 4.632, 4.74], [5.051, 8.821, 7.288], [3.841, 9.551, 9.719], [10.577, 1.78, 4.492], [2.032, 4.902, 8.45], [4.786, 8.696, 4.47], [6.753, 5.11, 6.702], [9.273, 5.033, 0.275], [1.165, 1.708, 9.04], [4.295, 3.773, 7.295], [0.64, 2.596, 6.935], [6.628, 4.55, 10.032], [6.192, 8.084, 9.46], [3.626, 6.732, 3.006], [1.26, 9.952, 8.51], [2.74, 8.866, 5.764], [7.354, 10.372, 0.145], [5.82, 5.17, 4.046], [7.878, 2.404, 0.45], [4.864, 6.098, 8.813], [5.309, 2.93, 5.311], [7.151, 9.474, 3.779], [2.967, 4.349, 3.466], [3.135, 7.07, 0.216], [3.672, 9.166, 2.024], [0.376, 7.586, 6.949]], "Ti": [[4.36, 8.017, 8.741], [4.952, 2.008, 6.95], [2.681, 0.202, 9.294], [0.552, 3.668, 8.512], [5.29, 4.767, 5.83], [5.5, 9.59, 2.955], [3.305, 7.354, 4.725]]}}, "structure_relaxed_by_dft": {"cubic_cell_side_angstrom": 10.641, "positions_angstrom": {"Al": [[1.474, 6.945, 0.607], [9.202, 6.639, 9.968], [4.501, 5.06, 2.854], [1.548, 5.34, 3.537], [10.096, 9.282, 0.367], [0.888, 1.759, 0.214], [10.538, 4.258, 1.286], [0.451, 10.629, 4.608], [8.216, 3.826, 10.187], [8.718, 9.819, 3.171], [1.573, 8.905, 7.077], [3.772, 4.662, 8.696], [6.607, 6.284, 9.446], [8.336, 2.23, 7.476], [1.173, 6.487, 8.24], [4.303, 7.516, 1.446], [5.2, 4.403, 0.472], [8.522, 5.221, 6.913], [10.096, 2.163, 2.875], [4.36, 9.601, 5.915], [0.394, 0.836, 7.628], [2.125, 9.862, 1.739], [7.281, 8.602, 0.224], [10.418, 3.214, 5.551], [0.078, 6.272, 5.689], [8.518, 0.843, 0.729]], "Ba": [[7.804, 6.501, 2.914], [6.992, 2.671, 3.478], [5.362, 1.283, 10.579], [8.328, 8.839, 7.035], [3.284, 1.904, 3.534]], "O": [[5.192, 5.906, 1.352], [0.407, 6.626, 9.85], [10.188, 0.449, 0.251], [9.736, 9.576, 4.522], [5.97, 8.395, 1.553], [0.546, 3.524, 10.386], [9.271, 0.753, 7.534], [3.995, 3.704, 10.112], [3.95, 6.185, 5.805], [8.962, 6.37, 5.575], [1.005, 8.666, 0.986], [1.417, 6.835, 4.53], [8.949, 8.896, 1.692], [9.392, 3.754, 2.639], [3.805, 1.227, 8.321], [4.418, 0.657, 5.747], [0.801, 2.505, 1.852], [9.051, 3.345, 8.694], [5.089, 3.487, 1.977], [8.883, 0.88, 2.527], [8.742, 3.406, 6.121], [10.488, 5.18, 7.367], [5.421, 0.681, 2.588], [6.615, 1.865, 7.625], [7.675, 6.849, 0.285], [9.183, 8.482, 9.755], [0.968, 10.504, 6.252], [2.301, 0.616, 0.533], [8.222, 6.177, 8.487], [1.464, 10.554, 3.193], [2.571, 7.64, 8.126], [0.924, 5.669, 1.853], [0.426, 4.636, 4.769], [5.09, 8.847, 7.285], [3.853, 9.557, 9.703], [10.58, 1.778, 4.505], [2.022, 4.898, 8.45], [4.778, 8.711, 4.46], [6.746, 5.109, 6.695], [9.269, 5.028, 0.285], [1.152, 1.704, 9.053], [4.272, 3.781, 7.271], [0.626, 2.588, 6.952], [6.621, 4.539, 10.047], [6.184, 8.071, 9.474], [3.658, 6.758, 3.004], [1.262, 9.942, 8.527], [2.762, 8.873, 5.789], [7.358, 10.37, 0.137], [5.823, 5.189, 4.042], [7.88, 2.404, 0.466], [4.863, 6.09, 8.804], [5.296, 2.955, 5.285], [7.151, 9.449, 3.771], [2.974, 4.374, 3.483], [3.133, 7.074, 0.212], [3.677, 9.171, 2.019], [0.385, 7.578, 6.954]], "Ti": [[4.38, 8.021, 8.727], [4.939, 2.022, 6.916], [2.683, 0.201, 9.296], [0.535, 3.659, 8.522], [5.279, 4.783, 5.818], [5.508, 9.591, 2.937], [3.294, 7.379, 4.709]]}}, "run_times": ["melt and quench on the learned potential PET-MAD-S 1.6 (with VASP's single points, to correct its pressure), 6 runs (96 to 104 atoms): 2,881 to 5,459 s each on 4 vCPUs (AMD EPYC, Intel Xeon).", "r²SCAN+rVV10 relaxation in VASP, 6 runs (96 to 104 atoms): 477 to 2,025 s each on 16 vCPUs (AMD EPYC, Intel Xeon).", "r²SCAN response to a field in VASP, 4 runs (96 to 99 atoms): 684 to 1,458 s each on 16 vCPUs (AMD EPYC, Intel Xeon).", "r²SCAN+rVV10 force constants in VASP, 4 runs (96 to 99 atoms): 501 to 842 s each on 16 vCPUs (AMD EPYC, Intel Xeon).", "r²SCAN+rVV10 elastic constants in VASP, 5 runs (96 to 104 atoms): 812 to 1,211 s each on 16 vCPUs (AMD EPYC, Intel Xeon).", "HSE06 levels in VASP, 4 runs (96 to 99 atoms): 160 to 189 s each on 16 vCPUs (AMD EPYC).", "r²SCAN optical spectrum in VASP, 4 runs (96 to 99 atoms): 355 to 520 s each on 16 vCPUs (AMD EPYC).", "r²SCAN+rVV10 elastic constants in VASP, with no result: 829 s on 16 vCPUs (Intel Xeon)."]}